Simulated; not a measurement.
{"formula": "BaCa2Ti2O7", "space_group": "I4/mmm", "property": "large polarons", "method": {"name": "r²SCAN, by Fröhlich's model and Feynman's solution of it, from the band masses, the Born charges and the vibrations at Γ", "program": "dft", "known_error": "In our tests on six simple semiconductors and halides, the electrons' coupling lay within 20% of the value that follows from measurements in five (listed by Devreese, arXiv:cond-mat/0004497) and was half of it in CuCl (whose measured phonon we took from memory), and holes, edges of d or f bands and compounds of Pb, Bi or Po weren't tested."}, "notes": ["Masses are in electron masses, at the polar phonons' energy from each band edge, and α is the Fröhlich coupling. The model leaves out short-range forces, which can trap a carrier whatever its α.", "Here k is in the reciprocal vectors of the cell that is given.", "The remaining notes are on the crystal's structure and ground state.", "The gap in r²SCAN is typically 20 to 30% too narrow, by our tests."], "caution": "Some of these results are doubtful; see the notes after them.", "values": {"electron_frohlich_coupling": null, "electron_polaron_binding_meV": null, "electron_polaron_mass_m_e": null, "hole_frohlich_coupling": null, "hole_polaron_binding_meV": null, "hole_polaron_mass_m_e": null, "mean_longitudinal_polar_phonon_meV": null}, "structure": {"cell": {"a": 3.914, "c": 19.777}, "sites": [["Ba", "2a", 0, 0, 0], ["Ca", "4e", 0, 0, 0.1855], ["Ti", "4e", 0, 0, 0.3945], ["O", "2b", 0, 0, 0.5], ["O", "4e", 0, 0, 0.2989], ["O", "8g", 0, 0.5, 0.1052]], "relaxed_in": "r²SCAN", "starting_structure": "a calculated one, made by putting other elements into a structure from the Materials Project or the Crystallography Open Database and relaxing it with the learned potential PET-OMat"}, "ground_state": {"method": "r²SCAN", "program": "dft", "energy_above_hull_meV_per_atom": 26, "magnetic_order": "none"}, "notes_on_the_results": {"notes": ["A vibration at Γ is too near zero to tell whether the crystal would distort. It lies at 28i cm⁻¹, and its kinetic energy is 57% O and 35% Ca.", "ε∞ is 5.04. What follows is for the undistorted crystal, and leaves out any vibration that stays imaginary with the long wave's own field. By the others, 1/ε∞ − 1/ε₀, as a mean over directions, is 0.201. The longitudinal polar modes that screen most lie between 58 and 95 meV. Of all this, only ε∞ counts as a value.", "Electrons, at Γ: the conductivity mass is 0.72, and α uses ⟨√m⟩² = 0.94. Summed over the polar modes, α is 3.13, and with a mean phonon of 62 meV the length √(ħ/2mω) is 8.1 Å. The polaron is bound by 204 meV, and its mass is 2.1. With the band's anisotropy, the coupling is taken to add to the polaron's mass as α = 4.32 would in a round band. By direction and band, the masses run from about 0.44 to 11 or more, so one mass stands for them only roughly. None of these numbers for the electrons counts as a value, since the crystal may distort.", "Holes, at the zone-boundary point k = (0.5, 0.5, 0): the conductivity mass is 1.4, and α uses ⟨√m⟩² = 1.6. Summed over the polar modes, α is 3.79, and with a mean phonon of 68 meV the length √(ħ/2mω) is 5.8 Å. The polaron is bound by 274 meV, and its mass is 4.3. With the band's anisotropy, the coupling is taken to add to the polaron's mass as α = 4.42 would in a round band. By direction and band, the masses run from about 0.81 to 3.5 or more, so one mass stands for them only roughly. So heavy a carrier, with so short a length, may really be a small polaron, which this model doesn't describe. None of these numbers for the holes counts as a value, since the crystal may distort."]}, "run_times": {"this_property": ["r²SCAN DFPT Γ-point phonons, permittivity and Born charges with their ground state (12 atoms, 100 k-points, further k-points of its own for the field's response): 47 s on 4 vCPUs (AMD EPYC 9R45).", "r²SCAN single point with band energies, 2 runs (12 atoms, 64 k-points): 8 s (bands at 49 k-points) and 9 s (bands at 42 k-points) on 4 vCPUs (AMD EPYC).", "Together these used 4.3 vCPU-minutes."]}}